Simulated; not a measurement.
{"formula": "Ra4LuMn3O12", "space_group": "R-3m", "property": "magnetic ordering temperature, exchange couplings and magnons", "method": {"name": "r²SCAN linear response, with a classical Monte Carlo", "program": "The DFT code and UppASD 6.0.2"}, "notes": ["These values belong to the calculated collinear order, which may well not be the real one, and another order would have others.", "The spins are turned slightly, with all the electrons free to relax, and the energy is mapped on E = −Σ J e·e over pairs of unit vectors, so a positive J favours parallel spins.", "The response leaves out the U with which the crystal was relaxed.", "The Curie–Weiss temperature is much rougher than an ordering temperature, and can have the wrong sign where couplings compete.", "A coupling's neighbours are the number of such pairs that an atom of its first site has, on average.", "An element's sites are numbered as they come in the structure.", "The values leave out spin–orbit coupling.", "The remaining notes are on the crystal's structure and ground state.", "Nearly all the compounds of Ra from which the hull is built are copies of like elements' compounds, so a missing competing phase is likelier than usual.", "r²SCAN+U can choose the wrong magnetic order, or give one to a crystal that really has none."], "caution": "Some of these results are doubtful; see the notes after them.", "structure": {"cell": {"a": 5.883, "c": 28.521}, "sites": [["Ra", "6c", 0, 0, 0.1297], ["Ra", "6c", 0, 0, 0.2852], ["Lu", "3a", 0, 0, 0], ["Mn", "3b", 0, 0, 0.5], ["Mn", "6c", 0, 0, 0.4101], ["O", "18h", 0.1427, 0.8573, 0.4573], ["O", "18h", 0.1563, 0.8437, 0.6232]], "relaxed_in": "r²SCAN+U (U = 1.7 eV on Mn)", "starting_structure": "a guess, made by putting other elements into another crystal's structure, with its cell estimated from like compounds, by learned potentials and a fit to DFT's volumes"}, "values": {"curie_temperature_K": 70, "mean_field_temperature_K": 99, "curie_weiss_temperature_K": 97, "model_keeps_the_order": true, "magnon_bandwidth_meV": 33, "spin_wave_stiffness_meV_Å2": 70, "exchange_stiffness_pJ_per_m": 0.79, "mean_spins_with_what_they_induce_μB": {"Mn1": 2.72, "Mn2": 2.64}, "chief_couplings": [{"pair": "Mn1–Mn2", "distance_Å": 2.56, "neighbours": 2, "J_meV": 7.69}, {"pair": "Mn1–Mn2", "distance_Å": 6.42, "neighbours": 12, "J_meV": 0.44}, {"pair": "Mn2–Mn2", "distance_Å": 5.13, "neighbours": 1, "J_meV": -2.47}, {"pair": "Mn2–Mn2", "distance_Å": 5.54, "neighbours": 3, "J_meV": 3.97}, {"pair": "Mn2–Mn2", "distance_Å": 5.88, "neighbours": 6, "J_meV": 0.44}, {"pair": "Mn1–Mn1", "distance_Å": 5.88, "neighbours": 6, "J_meV": 1.93}]}, "ground_state": {"method": "r²SCAN+U", "program": "dft", "energy_above_hull_meV_per_atom": 1, "magnetic_order": "ferromagnetic", "kind_of_order_is_decided_in_this_method": false}, "notes_on_the_results": {"notes": ["An oxide or a halide without a gap is often a false metal, whose couplings can be far from the real crystal's.", "In this calculation it is a metal.", "All of one atom's couplings add up to: Mn1 +30.1, Mn2 +22.5 meV. The model fades them out between 12 and 24 Å, and each sum is of the faded ones, though the chief couplings are given whole.", "In the model this order is stable against every small turn, so no spiral, canting or other order lies lower.", "The magnons are from linear spin-wave theory without anisotropy. Their stiffness is the geometric mean of three principal values that run from 45 to 87 meV Å². The higher magnons would be broadened by the electrons' spin flips.", "The response is on a k-mesh of 392 points, with a smearing of 0.1 eV.", "A metal's distant couplings converge slowly. In our test on 142 metals of up to 16 atoms, by the force theorem, a k-mesh 1.5 times as fine, with the couplings faded out by 36 Å, changed the mean-field temperature by a median 1%. It changed those stiffnesses and magnon speeds that we would give as values by a median 3%, and one in ten by over 14%, and it reversed the order's stability against small turns in 9 of the metals.", "The remaining notes are on the crystal's structure and ground state.", "The magnetic order is undecided, since the lowest states are too close to rank with confidence.", "The ground state's Fermi level lies about 0.2 eV below a gap of about 2.4 eV, with 1 hole between them for every 20 atoms. A functional without exact exchange, or a high symmetry, can spread out a carrier that the real crystal traps.", "The crystal comes out as a metal with its U, which suits insulators: a U favours moments, and an order of charges or orbitals that would open a gap can be missed."]}, "run_times": {"this_property": ["r²SCAN single point (20 atoms, 64 k-points, spin-polarised, light settings): 52 s on 4 vCPUs (Intel Xeon).", "r²SCAN single point with exchange couplings (20 atoms, 392 k-points, spin-polarised): 14 min on 8 vCPUs (Intel Xeon).", "UppASD, classical Heisenberg Monte Carlo temperature scan with the model's ground state and spin waves (3 spins and 901 couplings per cell, supercells of some thousands of spins): 2.8 min on 2 vCPUs (Intel Xeon).", "Together these used 2.0 vCPU-hours."]}}